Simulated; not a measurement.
{"formula": "Sc2ZrAu6", "space_group": "C2/m", "property": "Mössbauer parameters", "of": {"nucleus": "197Au"}, "method": {"name": "r²SCAN", "program": "dft", "known_error": "Those of linear gold(I) were 11 to 38% too small, and those of square-planar gold(III) up to 1.9 mm/s off, most of all where the measured one is near zero."}, "notes": ["Spin–orbit coupling is left out, which can move the gradients at and beside Au. In our tests it moved some heavy elements' by next to nothing, and Bi's in Bi₂Se₃ by over half.", "The line was fitted to shifts from −1.47 to +2.45 mm/s, so one outside that range may be further off."], "values": {"sites": {"Au1": {"isomer_shift_mm_per_s": null, "quadrupole_splitting_mm_per_s": -1.14, "Vzz_1e21_V_per_m2": -10.5, "asymmetry": 0.37, "Vzz_axis": "towards a neighbouring Au"}, "Au2": {"isomer_shift_mm_per_s": null, "quadrupole_splitting_mm_per_s": -1.59, "Vzz_1e21_V_per_m2": -13.9, "asymmetry": 0.69, "Vzz_axis": "at 38° to its shortest bond (to Au)"}}}, "structure": {"cell": {"a": 5.007, "b": 15.403, "c": 5.021, "beta": 119.66}, "sites": [["Sc", "4g", 0, 0.166, 0], ["Zr", "2c", 0, 0, 0.5], ["Au", "4i", 0.3291, 0, 0.1683], ["Au", "8j", 0.1693, 0.3343, 0.3333]], "relaxed_in": "r²SCAN", "starting_structure": "a calculated one from the Alexandria database"}, "ground_state": {"method": "r²SCAN", "program": "dft", "energy_above_hull_meV_per_atom": 92, "magnetic_order": "none"}, "notes_on_the_results": {"notes": ["The parameters are for atoms at rest. Velocities are for the γ ray of 77.3 keV. The splitting has the sign of eQVzz, for the ground level's tabulated quadrupole moment Q of +547 mb (Stone, IAEA, INDC(NDS)-0833, 2021). A site's number counts its element's sites in the structure's order.", "At Au1 the isomer shift comes out as +4.46 mm/s.", "At Au2 the isomer shift comes out as +4.17 mm/s.", "By Löwdin's projections in the DFT code, Au1's d orbitals hold 9.60 electrons, and dxy + dx²−y² − (dxz + dyz)/2 − dz² is +0.04, with z along the axis of Vzz; Au2's d orbitals hold 9.64 electrons, and dxy + dx²−y² − (dxz + dyz)/2 − dz² is +0.02, with z along the axis of Vzz. These counts move charge from anions to cations, so they compare only between sites with like neighbours, and to about 0.03 electron. A positive imbalance makes Vzz more positive, but uneven p orbitals, which aren't counted, often outweigh it.", "The isomer shift is against a source in Pt, from the density at the nucleus by a straight line that is fitted to the measured shifts of 12 sites. It misses those by nearly a fifth of their range, so the shift isn't given as a value."]}, "run_times": {"this_property": ["r²SCAN single point with electric field gradients (9 atoms, 2,808 k-points): 57 s on 16 vCPUs (Intel Xeon).", "r²SCAN single point with electric field gradients on a coarser k-mesh as a check (9 atoms, 1,404 k-points): 1.7 min on 16 vCPUs (Intel Xeon).", "r²SCAN single point (9 atoms, 600 k-points): 31 s on 16 vCPUs (Intel Xeon).", "Together these used 51 vCPU-minutes."]}}